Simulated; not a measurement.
{"formula": "BiZn2VO6", "space_group": "P-1", "property": "Seebeck coefficient against doping and temperature", "of": {"carriers": "electrons"}, "method": {"name": "Boltzmann equation at a constant relaxation time, on HSE06's bands with spin–orbit coupling, as our own script fitted them to its levels and r²SCAN's", "program": "The DFT code and BoltzTraP2 26.3.1"}, "notes": ["BoltzTraP2 interpolated the bands from 318 k-points that symmetry leaves distinct, and misses further points near the edges by about 1 meV.", "Each mass is that of one parabolic band with as many electrons and the same conductivity or Seebeck coefficient.", "The values without an axis are for grains of all orientations side by side. In so low a symmetry the axes are the conductivity's principal ones, which are found anew at each doping and temperature.", "While one sign of carrier conducts, the coefficient depends on how the relaxation time changes with energy, and not on its length. The second set of values has scattering in proportion to the density of states, which in doped crystals missed measurements by more, nearly always falling short, and sometimes had the wrong sign.", "Doping only moves the Fermi level in the static crystal's bands, which is crude at 10²¹ per cm³. Phonon drag and polarons are left out, and whether the crystal can be so doped or so heated isn't calculated."], "caution": "Some of these results are doubtful; see the notes after them.", "values": {"net_doping_per_cm3": [1e+18, 1e+19, 1e+20, 1e+21], "seebeck_coefficient_microvolt_per_K": {"300 K": [-730, -532, -334, -139], "600 K": [-784, -585, -387, -188], "900 K": [-811, -612, -414, -214]}, "seebeck_coefficient_with_scattering_by_density_of_states_microvolt_per_K": {"300 K": [-706, -507, -310, -120], "600 K": [-770, -571, -373, -177], "900 K": [-802, -603, -405, -207]}, "seebeck_coefficient_by_axis_microvolt_per_K": {"best conducting": {"300 K": [-736, -537, -339, -141], "600 K": [-782, -583, -384, -184], "900 K": [-807, -609, -410, -210]}, "second": {"300 K": [-710, -512, -313, -116], "600 K": [-771, -572, -374, -179], "900 K": [-806, -608, -409, -212]}, "third": {"300 K": [-751, -553, -358, -185], "600 K": [-829, -631, -432, -232], "900 K": [-840, -642, -443, -240]}}, "conductivity_over_relaxation_time_1e18_per_ohm_m_s": {"300 K": [0.0061, 0.061, 0.61, 5.9], "600 K": [0.0052, 0.052, 0.52, 5.0], "900 K": [0.0045, 0.045, 0.44, 4.2]}, "conductivity_over_relaxation_time_by_axis_1e18_per_ohm_m_s": {"best conducting": {"300 K": [0.013, 0.13, 1.3, 13], "600 K": [0.011, 0.11, 1.1, 10], "900 K": [0.0092, 0.092, 0.91, 8.6]}, "second": {"300 K": [0.0045, 0.045, 0.44, 3.8], "600 K": [0.0033, 0.033, 0.33, 3.0], "900 K": [0.0027, 0.027, 0.27, 2.5]}, "third": {"300 K": [0.0012, 0.012, 0.12, 1.2], "600 K": [0.0014, 0.014, 0.14, 1.5], "900 K": [0.0015, 0.015, 0.15, 1.5]}}, "fermi_level_above_the_conduction_band_bottom_eV": {"300 K": [-0.16, -0.1, -0.04, 0.04], "600 K": [-0.37, -0.25, -0.13, 0.0], "900 K": [-0.6, -0.42, -0.24, -0.04]}, "conductivity_mass_in_electron_masses": {"300 K": [4.6, 4.6, 4.6, 4.8], "600 K": [5.4, 5.4, 5.4, 5.7], "900 K": [6.3, 6.3, 6.4, 6.7]}, "seebeck_mass_in_electron_masses": {"300 K": [6.3, 6.3, 6.2, 5.5], "600 K": [4.7, 4.7, 4.7, 4.3], "900 K": [3.9, 3.9, 3.9, 3.6]}, "highest_power_factor_over_relaxation_time_1e10_W_per_m_K2_s": {"300 K": 12, "600 K": 17, "900 K": 19}, "doping_at_that_power_factor_per_cm3": {"300 K": 7e+20, "600 K": 1e+21, "900 K": 1e+21}, "seebeck_coefficient_at_that_power_factor_microvolt_per_K": {"300 K": -170, "600 K": -188, "900 K": -214}, "gap_of_these_bands_eV": 3.98}, "structure": {"cell": {"a": 5.725, "b": 6.863, "c": 6.897, "alpha": 80.32, "beta": 79.11, "gamma": 80.56}, "sites": [["Bi", "2i", 0.2157, 0.2963, 0.2147], ["Zn", "2i", 0.2762, 0.9082, 0.5885], ["Zn", "2i", 0.2792, 0.3876, 0.6719], ["V", "2i", 0.2284, 0.8052, 0.1148], ["O", "2i", 0.009, 0.3131, 0.8941], ["O", "2i", 0.135, 0.6605, 0.6209], ["O", "2i", 0.1393, 0.9848, 0.279], ["O", "2i", 0.3373, 0.9058, 0.8823], ["O", "2i", 0.3581, 0.1904, 0.494], ["O", "2i", 0.4448, 0.6222, 0.1944]], "relaxed_in": "r²SCAN", "starting_structure": "a calculated one from the Materials Project"}, "ground_state": {"method": "r²SCAN", "program": "dft", "energy_above_hull_meV_per_atom": 3, "magnetic_order": "none"}, "notes_on_the_results": {"notes": ["The bands are r²SCAN's, corrected by a fit to HSE06's own levels at 52 k-points. Near the edges the fit misses a point that is left out of it by about 18 meV, on average.", "The bands have a gap of 3.98 eV, against a gap of 2.99 eV in r²SCAN with spin–orbit coupling.", "Within 0.3 eV of their bottom, the conduction bands have minima at the zone-boundary point k = (0, 0.5, 0.5) (one valley) and at a point near k = (0.24, 0.5, 0.13) (2 valleys, 0.18 eV higher). Here k is in the reciprocal axes of the conventional cell. Near the valence band's top the fit misses one of HSE06's own levels by 40 meV. Valleys with a barrier of under 15 meV between them count as one.", "The highest power factor is sought among the dopings of 10¹⁷ to 10²¹ per cm³ that give the coefficient the carriers' own sign, and leave the Fermi level within 0.5 eV of the gap. At 600 and 900 K it is still rising at one of those limits.", "The remaining notes are on the crystal's structure and ground state.", "Without spin–orbit coupling, a wide gap in r²SCAN of an oxide of Bi is typically within about 10% of the measured edge of absorption."], "on_the_method": {"known_error": "In our only tests with gaps over 1 eV in r²SCAN, on three oxides and TiCoSb, whose gaps reach 2.2 eV, it fell short of all 14 measured coefficients, typically by a third."}}, "run_times": {"this_property": ["r²SCAN+SOC single point with band energies, 6 runs (20 atoms, 36 k-points): from 22 s (bands at 10 k-points) to 67 s (bands at 68 k-points) on 16 vCPUs (AMD EPYC), summing to 5.0 min.", "Gaussian-process model of a hybrid's correction to the bands, 4 runs: 2 to 3 s each on 4 vCPUs (Intel Xeon), summing to 10 s.", "HSE06+SOC single point with band energies, 4 runs (20 atoms, 18 k-points, light settings): from 97 s (bands at 9 k-points) to 1.9 min (bands at 12 k-points) on 32 vCPUs (AMD EPYC), summing to 7.1 min.", "BoltzTraP2, band interpolation and Boltzmann transport (20 atoms, 13 bands, 318 irreducible k-points): 4 s on 4 vCPUs (Intel Xeon).", "BoltzTraP2, band interpolation and search for valleys (20 atoms, 13 bands, 318 irreducible k-points): 2 s on 4 vCPUs (Intel Xeon).", "Together these used 5.1 vCPU-hours."]}}